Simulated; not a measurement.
{"formula": "Ca2CoGa6", "space_group": "P-3m1", "property": "orbital make-up of the electronic states", "method": {"name": "r²SCAN, with Löwdin's projections of the states", "program": "our DFT code", "known_error": "In our tests on 61 crystals, our DFT code and VASP agreed within 0.05 eV on a centre and 1 point on a share nine times in ten, but another choice of orbitals often changes a share by 10 to 60% of itself, and typically moves a centre by 0.1 eV, or by 0.3 for an early metal's d and 0.7 for a metal's p."}, "notes": ["Our DFT code projects the states on free atoms' orbitals, made orthogonal by Löwdin's method, and our own script averages over energy, so counts and shares are approximate.", "A shell's centre is the mean energy of the middle 80% of its filled states, over all its element's atoms, and its marks are the means around their 10% and 90% points. Its count includes its share of the bonds, so a formally empty shell has one too.", "Energies are from the Fermi level, and states are counted down to −12 eV, or −17 for Ga 4s and Ga 4p. A shell may have gaps between its marks, so its centre is a mean and needn't be a level. Weight in a distant band can pull a mark far out, and the centre too.", "Densities of states are of both spins, and are converged to about 5%, except beside narrow peaks and in dips. Those at the Fermi level are averaged over about 0.1 eV, so beside a steep edge they take in its tail.", "The rest of the states lies in shells that aren't named, such as most elements' outer s, or in no orbital, as between the atoms. Most metals' empty p shells aren't projected on, so their neighbours' counts and shares take in part of that weight.", "The empty d shell of Ca is projected on for the shares, and not for the counts.", "The d shell of Ca is wide enough to take in part of the neighbours' states, so its weight at the Fermi level can be too high.", "The remaining notes are on the crystal's structure and ground state.", "r²SCAN puts the magnetic metals Cr, Fe and Co too low in energy beside many of their compounds, so one that has been made can seem unstable, most of all where that element is among its competing phases.", "r²SCAN can give a metal moments that are too large, or that the real one lacks, and can choose the wrong order."], "structure": {"cell": {"a": 5.77, "c": 5.693}, "sites": [["Ca", "2d", "1/3", "2/3", 0.1505], ["Co", "1a", 0, 0, 0], ["Ga", "6i", 0.1688, 0.8312, 0.6812]], "relaxed_in": "r²SCAN", "starting_structure": "a calculated one from the Alexandria database"}, "values": {"filled_shells": {"Co 3d": {"electrons_per_atom": 7.9, "centre_eV": -1.68, "lower_mark_eV": -3.0, "upper_mark_eV": -0.5}, "Ga 4s": {"electrons_per_atom": 1.2, "centre_eV": -6.17, "lower_mark_eV": -9.8, "upper_mark_eV": -2.3}, "Ga 4p": {"electrons_per_atom": 2.3, "centre_eV": -3.23, "lower_mark_eV": -8.0, "upper_mark_eV": -0.6}}, "states_at_the_fermi_level_per_eV_per_atom": 0.42, "mean_states_per_eV_per_atom_in_ranges_from_the_fermi_level": {"−1.5 to 0 eV": 0.6, "−0.3 to 0 eV": 0.37, "0 to 0.3 eV": 0.49, "0 to 1.5 eV": 0.41}, "shares_at_the_fermi_level_percent": {"Ga 4p": 43, "Co 3d": 30, "Ca 3d": 14, "Ga 4s": 9, "the rest": 3}, "states_at_the_fermi_level_per_eV_per_atom_of_its_element": {"Ca 3d": 0.27, "Co 3d": 1.14, "Ga 4s": 0.054, "Ga 4p": 0.27}}, "ground_state": {"method": "r²SCAN", "program": "our DFT code", "energy_above_hull_meV_per_atom": 111, "magnetic_order": "antiferromagnetic"}, "notes_on_the_results": {"notes": ["Within 1.5 eV of the Fermi level the density of states, per eV and atom and averaged over about 0.1 eV, is highest (0.78) at −1.15 eV. It stays above half of that from −2.88 to −0.28 eV, which reaches beyond those 1.5 eV. Within 1.5 eV of the Fermi level it is lowest (0.25) at +1.15 eV."]}, "run_times": {"this_property": ["Our DFT code, r²SCAN single point with density of states, 4 runs (18 atoms, 1,014-point k-mesh for the density of states, spin-polarised): from 50 s (147 k-points) to 2.2 min (605 k-points) on 16 vCPUs (AMD EPYC), summing to 5.7 min.", "Of these, the runs added for the analysis of the shells (methods run: r²SCAN) used 48 vCPU-minutes.", "Of these, the runs added for the analysis of the Fermi level (methods run: r²SCAN) used 43 vCPU-minutes.", "A calculation may also rest on runs that weren't added for it."]}}